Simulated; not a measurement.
{"formula": "ZnO", "space_group": "F-43m", "property": "Bader charges", "method": {"name": "r²SCAN, with Bader's analysis of the density", "program": "our DFT code", "known_error": "In our tests on over 100 crystals, our DFT code's and VASP's mean charges of an element differed by 0.01 e in the median, and by about 0.3 e at most, in perchlorates, where our DFT code's match a calculation with all the electrons."}, "notes": ["A Bader charge is not an oxidation state: in a salt it's usually smaller, and in an alloy it also counts how the atoms share the space.", "Our own script averages the atoms' charges, and gives any maximum of the density on a bond between two like atoms of a non-metal or metalloid to those atoms.", "The remaining notes are on the crystal's structure and ground state.", "A real form can lie above another if it is made at high pressure or temperature. DFT can also misrank two forms, as r²SCAN puts rutile above anatase, and hcp Co above bcc.", "The gap of an oxide of Zn, Cd, In or tetravalent Sn in r²SCAN is often half the real one."], "caution": "The crystal's structure or ground state is in some doubt; see the notes after the results.", "values": {"mean_charges_e": {"Zn": 1.28, "O": -1.28}, "mean_basin_volumes_Å3": {"Zn": 10.5, "O": 13.1}}, "structure": {"cell": {"a": 4.553}, "sites": [["Zn", "4a", 0, 0, 0], ["O", "4c", 0.25, 0.25, 0.25]], "relaxed_in": "r²SCAN", "starting_structure": "a calculated one from the Materials Project"}, "ground_state": {"method": "r²SCAN", "program": "our DFT code", "energy_above_hull_meV_per_atom": 9, "magnetic_order": "none"}, "notes_on_the_results": {"notes": ["The remaining notes are on the crystal's structure and ground state.", "The crystal lies 9 meV per atom above another structure of this formula, a measured one (COD 2300450) in space group P6_3mc."]}, "run_times": {"this_property": ["Our DFT code, r²SCAN single point with Bader charges (2 atoms, 12×12×12 k-mesh): 2 s on 4 vCPUs (AMD EPYC)."]}}